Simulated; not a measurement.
{"formula": "KMnAlO4", "space_group": "P2/m", "property": "band gap", "method": {"name": "HSE06, without phonons or spin–orbit coupling", "program": "dft", "known_error": "In our tests on 44 magnetic insulators of 3d metals, HSE06 missed the measured gap, mostly an edge of absorption, by 0.7 eV on average, and was usually too wide."}, "notes": ["Whether the gap is direct is judged in the zone of the magnetic cell, which is twice as large as the crystal's primitive cell and folds its bands.", "Excitations within a partly filled d shell can absorb light far below this gap.", "The remaining notes are on the crystal's structure and ground state.", "r²SCAN+U can choose the wrong magnetic order, or give one to a crystal that really has none."], "values": {"band_gap_eV": 4.09, "gap_type": "indirect", "least_direct_gap_eV": 4.25, "sizes_of_the_largest_moments_within_atomic_spheres_μB": {"Mn": 2.68}}, "structure": {"cell": {"a": 4.893, "b": 2.883, "c": 6.483, "beta": 105.81}, "sites": [["K", "1a", 0, 0, 0], ["Mn", "1f", 0, 0.5, 0.5], ["Al", "1g", 0.5, 0, 0.5], ["O", "2m", 0.2213, 0, 0.6571], ["O", "2n", 0.2774, 0.5, 0.3445]], "relaxed_in": "r²SCAN+U (U = 1.7 eV on Mn)", "starting_structure": "a calculated one, made by putting other elements into a structure from the Materials Project or the Crystallography Open Database and relaxing it with the learned potential PET-OMat"}, "ground_state": {"method": "r²SCAN+U", "program": "dft", "energy_above_hull_meV_per_atom": 10, "band_gap_eV": 2.94, "magnetic_order": "antiferromagnetic"}, "notes_on_the_results": {"notes": ["The remaining notes are on the crystal's structure and ground state.", "The crystal's relaxation began in space group P-1 with 7 atoms in the primitive cell, and ended within 0.03 Å of the higher symmetry of space group P2/m."]}, "run_times": {"this_property": ["HSE06 single point with band energies (14 atoms, 48 k-points, bands at 7 k-points, spin-polarised): 40 s on 16 vCPUs (Intel Xeon)."]}}